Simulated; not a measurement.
{"formula": "Cu3Sn", "space_group": "Pm-3m", "property": "Mössbauer parameters", "of": {"nucleus": "119Sn"}, "method": {"name": "r²SCAN", "program": "dft", "known_error": "In our tests its isomer shifts missed 27 measured ones by 0.12 mm/s on average, and its splittings were typically a quarter off, and too large for tin(II)."}, "notes": ["The parameters are for atoms at rest. Velocities are for the γ ray of 23.87 keV.", "The isomer shift is against CaSnO₃ or SnO₂, from the density at the nucleus by a straight line that is fitted to the measured shifts of 27 sites. How well it ranks similar crystals hasn't been tested.", "The values leave out spin–orbit coupling.", "The remaining notes are on the crystal's structure and ground state.", "r²SCAN puts grey tin, the reference for Sn, about 0.1 eV per atom too far below white tin, the metal (against the real difference in Mehl et al., arXiv:2010.07168). So a metal's formation energy can be about 0.1 eV too high for each Sn atom, as our fit to measured intermetallics also finds, with a wide scatter. That changes its energy above the hull only where elemental Sn is a competing phase."], "caution": "The crystal's structure or ground state is in some doubt; see the notes after the results.", "structure": {"cell": {"a": 3.829}, "sites": [["Cu", "3c", 0, 0.5, 0.5], ["Sn", "1a", 0, 0, 0]], "relaxed_in": "r²SCAN", "starting_structure": "a calculated one from the Alexandria database"}, "values": {"sites": {"Sn": {"isomer_shift_mm_per_s": 1.58, "quadrupole_splitting_mm_per_s": 0}}}, "ground_state": {"method": "r²SCAN", "program": "dft", "energy_above_hull_meV_per_atom": 74, "magnetic_order": "none"}, "notes_on_the_results": {"notes": ["By Löwdin's projections, Sn's valence shell holds 1.54 s and 3.38 p electrons. These counts move charge from anions to cations, so they compare only between sites with like neighbours, and to about 0.03 electron. In a few test crystals an s electron was worth about +3.6 mm/s of shift, and a p electron −0.4.", "The remaining notes are on the crystal's structure and ground state.", "Another structure of this formula, one from the Materials Project in space group P6_3/mmc, lies 47 meV per atom below the crystal."]}, "run_times": {"this_property": ["r²SCAN single point with electric field gradients, 2 runs (4 atoms): 13 s (6,750 k-points) and 28 s (19,652 k-points) on 4 vCPUs (AMD EPYC).", "r²SCAN single point (4 atoms, 3,456 k-points): 9 s on 4 vCPUs (AMD EPYC).", "Together these used 3.3 vCPU-minutes."]}}